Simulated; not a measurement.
{"series": "Guests making the same hops into vacancies of amorphous Ta₇₅Si₂₅, in which only the guest changes", "guest": "Cu", "host": "amorphous Ta₇₅Si₂₅", "what": "One Cu atom on a site of Ta, hopping into a vacancy of that site's element beside it. A real glass needn't diffuse by vacancies, which can close up, above all when it's warm.", "method": "Plane-wave PAW DFT in our DFT code, in neutral cells at the host's own lattice, with a Gaussian smearing of 0.1 eV and no vibrational terms. r²SCAN relaxed the atoms to about 0.025 eV/Å, and ran climbing-image elastic bands to 0.06, at the one k-point (¼, ¼, ¼) and without the program's default test that a top has only one unstable direction. Its energies are single points with a search for lower electronic states, on a shifted 2×2×2 mesh, with a smooth cutoff centred on 510 eV, and are extrapolated to no smearing. PBEsol and RPBE have the same structures, scaled to the host's volume in that functional, with no relaxation or search of their own, so a very low barrier can come out negative. They start from r²SCAN's state, or for a foreign guest from V to Ni afresh, with a moment on it.", "search": "The learned potential PET-MAD-S 1.6 tried 24 random vacancies, each with up to three of its nearest like atoms. 19 stayed open at both ends of a hop with a barrier, and each took its easiest such hop. r²SCAN ran 12 of them for the host's own atom, and these are among those that it confirmed. So they aren't a fair sample of all its sites, and probably favour that atom over a guest. A guest starts from that atom's band. The potential also relaxed three bowed paths for it, and r²SCAN ran the lowest that went another way, if that was about as low. Other neighbours' hops, and the vacancy's way back round the guest, weren't tried.", "definitions": "The substitution energy is that of exchanging a host atom for the guest, with both elements as reservoirs. It and the binding count from any lower state to which the host relaxed once its atom was put back (host_settled_by_eV). A vacancy's formation energy is against its own element too. The binding is positive where the guest makes the vacancy cheaper to form. The barrier is the path's top over its start. The activation over the host's own atom is the guest's barrier, less that atom's on the same hop and less the binding. An element's reference is its crystal, relaxed in each functional: face-centred cubic Cu; body-centred cubic Ta. A rate is (kT/h) exp(−barrier/kT), with that prefactor assumed, for a guest that is already at the start. It ignores the hop back, and so is no rate of diffusion. Neighbours lie within 0.45 Å of the sum of the two covalent radii. Charges and volumes are Bader's, and are null where the program warned of unstable basins at or beside the guest, and for Be, whose charges proved erratic. Moments are Hirshfeld's, and in a host that is otherwise no magnet a small one on the cell alone may be an artefact. atoms_near lists those within 3.6 Å of the guest, by their x, y and z from it in Å. band is at the one k-point, and gives each image's distance of the guest from its start in Å, and its energy in eV. Of the other bands, an unfinished one was usually stopped as too high, so its top is no saddle, and one to no well ends under 0.05 eV below its top. band's_warnings are the program's own codes. estimated_change_at_a_relaxed_volume_eV comes from the pressures and the bulk modulus, and isn't included in any value.", "lab_check": "This sort of host hasn't been checked. In metallic glasses, changes between guests in the main method's mean activation over the host's own atom missed those in measured activation energies of diffusion by 105% of their size.", "known_errors": "Sites differ, and one guest's barriers in one host scatter by a median 60% of their mean. A missed path leaves a barrier too high. Twice as many bowed paths from another seed moved 48 barriers by a mean of 0.000 eV (0.0% of their mean size). Going from the one k-point to the mesh moved 1309 barriers of voids and vacancies by a mean of 0.05 eV (5% of their mean size), and a 3×3×3 mesh then moved 16 voids' barriers by a mean of 0.02 eV (1% of their mean size). VASP's r²SCAN, on the same structures, differed from 23 barriers by a mean of 0.005 eV (0.5% of their mean size). The test of a top's order left 13 voids' barriers unchanged, 12 of them in metallic glasses. Three more, in trial cells of nitrides, gave no comparison, as the repeat found a lower start. No larger cell was tried.", "the_host": {"cells": "3 periodic cells with no surface, chosen from four or five for a low energy and no strong Bragg peak, though so small a cell can be partly ordered or demixed. Learned potentials quenched them from the melt (NEP89, under 1 GPa, at about 4 and 60 K/ps). The learned PET-MAD-S 1.6 annealed each briefly and kept whichever of 770 or more local disturbances, swaps of unlike atoms among them, lowered it, and r²SCAN relaxed it to about zero stress. Such a glass can still settle further, and a deposited film can be more porous, less pure or crystalline.", "atoms_in_a_cell": {"Si": 25, "Ta": 75}, "in_r²SCAN_without_spin": {"density_g_cm3": 13.92, "one_cell's_rough_bulk_modulus_GPa": 210, "states_at_the_Fermi_level_per_eV_and_atom": 0.59, "mean_Bader_charges_e": {"Si": -1.31, "Ta": 0.44}}}, "over_the_hops": {"on_Ta_sites": {"substitution_energy_eV": {"count": 4, "mean": {"r²SCAN": 0.47, "PBEsol": 0.36, "RPBE": 0.44}, "r²SCAN's_range": [-0.06, 1.16], "r²SCAN's_standard_error": 0.29, "methods'_agreement_beyond_0.05_eV": {"on_each_member's_sign": {"agree": 2, "disagree": 0, "too_close_to_tell": 2}, "on_each_pair's_order": {"agree": 6, "disagree": 0}}}, "binding_to_the_vacancy_eV": {"count": 4, "mean": {"r²SCAN": 0.07, "PBEsol": 0.05, "RPBE": 0.11}, "r²SCAN's_range": [-0.31, 0.41], "r²SCAN's_standard_error": 0.15, "methods'_agreement_beyond_0.05_eV": {"on_each_member's_sign": {"agree": 3, "disagree": 0, "too_close_to_tell": 1}, "on_each_pair's_order": {"agree": 6, "disagree": 0}}}, "barrier_eV": {"count": 4, "mean": {"r²SCAN": 0.53, "PBEsol": 0.49, "RPBE": 0.46}, "r²SCAN's_range": [0.23, 0.82], "r²SCAN's_standard_error": 0.13, "methods'_agreement_beyond_0.05_eV": {"on_each_member's_sign": {"agree": 4, "disagree": 0}, "on_each_pair's_order": {"agree": 6, "disagree": 0}}}, "activation_over_the_host's_own_atom_eV": {"count": 4, "mean": {"r²SCAN": -0.02, "PBEsol": 0.04, "RPBE": -0.11}, "r²SCAN's_range": [-0.6, 0.76], "r²SCAN's_standard_error": 0.29, "methods'_agreement_beyond_0.05_eV": {"on_each_member's_sign": {"agree": 3, "disagree": 1}, "on_each_pair's_order": {"agree": 6, "disagree": 0}}}}}, "hops": [{"hop": 1, "cell": 1, "between_sites_of": "Ta", "barrier_eV": {"r²SCAN": 0.82, "PBEsol": 0.71, "RPBE": 0.68}, "end_over_start_eV": {"r²SCAN": 0.63, "PBEsol": 0.49, "RPBE": 0.5}, "substitution_energy_eV": {"r²SCAN": 0.06, "PBEsol": 0.01, "RPBE": 0.1}, "binding_to_the_vacancy_eV": {"r²SCAN": -0.02, "PBEsol": -0.08, "RPBE": 0.03}, "activation_over_the_host's_own_atom_eV": {"r²SCAN": 0.76, "PBEsol": 0.78, "RPBE": 0.57}, "barrier_of_the_host's_own_atom_eV": {"r²SCAN": 0.08, "PBEsol": 0.02, "RPBE": 0.08}, "vacancy's_formation_energy_with_no_guest_eV": {"r²SCAN": 2.82, "PBEsol": 2.83, "RPBE": 2.61}, "log10_of_the_hop's_rate_per_s": {"100 °C": {"r²SCAN": 1.9, "PBEsol": 3.2, "RPBE": 3.7, "spread": 1.8}, "400 °C": {"r²SCAN": 7.0, "PBEsol": 7.8, "RPBE": 8.0, "spread": 1.0}}, "in_r²SCAN": {"with_no_vacancy": {"distance_from_the_site_Å": 0.1, "neighbours": {"Si": {"count": 2, "shortest_Å": 2.46, "mean_Å": 2.47}, "Ta": {"count": 10, "shortest_Å": 2.62, "mean_Å": 2.9}}, "charge_e": -0.62, "volume_Å³": 13.9, "moment_μB": 0.0}, "at_the_start": {"neighbours": {"Si": {"count": 2, "shortest_Å": 2.42, "mean_Å": 2.45}, "Ta": {"count": 9, "shortest_Å": 2.62, "mean_Å": 2.94}}, "charge_e": -0.56, "volume_Å³": 15.3, "moment_μB": 0.0, "atoms_near": "Si -0.53 -1.76 -1.58; Si -1.55 1.92 0.20; Ta -1.81 0.02 1.89; Ta 1.45 0.12 -2.31; Ta 0.73 2.50 -1.09; Ta 2.63 0.92 0.55; Ta -1.13 -2.49 0.91; Ta 0.40 1.81 2.21; Ta -1.59 0.55 -2.52; Ta 0.83 -1.56 2.80; Ta -3.29 -0.49 -0.53"}, "at_the_top": {"neighbours": {"Si": {"count": 2, "shortest_Å": 2.47, "mean_Å": 2.54}, "Ta": {"count": 6, "shortest_Å": 2.7, "mean_Å": 2.94}}, "charge_e": -0.29, "volume_Å³": 15.9, "moment_μB": 0.0, "atoms_near": "Si -1.63 -0.65 -1.73; Si 2.31 -0.13 -1.24; Ta 1.60 2.13 0.47; Ta -0.29 -0.58 2.68; Ta -2.26 -1.52 0.69; Ta 0.31 1.23 -2.53; Ta 2.93 -0.23 1.32; Ta -2.72 0.97 1.59; Si 1.62 -2.23 2.05; Ta -0.70 2.87 1.98"}, "moving_most_across_the_top": "the guest", "at_the_end": {"neighbours": {"Si": {"count": 3, "shortest_Å": 2.45, "mean_Å": 2.66}, "Ta": {"count": 8, "shortest_Å": 2.79, "mean_Å": 2.99}}, "charge_e": -0.27, "volume_Å³": 15.3, "moment_μB": 0.0}, "jump_Å": 2.45, "neighbours_left_behind": 6, "other_atoms_that_moved_over_1_Å": [], "band": [[0.0, 0.0], [0.4, 0.18], [1.0, 0.61], [1.5, 0.82], [1.9, 0.73], [2.3, 0.58], [2.5, 0.54]], "moved_with_spin": false, "rise_in_the_cell's_pressure_from_start_to_top_GPa": -0.08, "estimated_change_at_a_relaxed_volume_eV": {"barrier": -0.01}}}, {"hop": 2, "cell": 1, "between_sites_of": "Ta", "barrier_eV": {"r²SCAN": 0.42, "PBEsol": 0.41, "RPBE": 0.39}, "end_over_start_eV": {"r²SCAN": -0.38, "PBEsol": -0.45, "RPBE": -0.35}, "substitution_energy_eV": {"r²SCAN": 1.16, "PBEsol": 0.95, "RPBE": 1.03}, "binding_to_the_vacancy_eV": {"r²SCAN": 0.41, "PBEsol": 0.38, "RPBE": 0.39}, "activation_over_the_host's_own_atom_eV": {"r²SCAN": -0.6, "PBEsol": -0.48, "RPBE": -0.55}, "barrier_of_the_host's_own_atom_eV": {"r²SCAN": 0.61, "PBEsol": 0.51, "RPBE": 0.55}, "vacancy's_formation_energy_with_no_guest_eV": {"r²SCAN": 3.33, "PBEsol": 3.31, "RPBE": 3.03}, "log10_of_the_hop's_rate_per_s": {"100 °C": {"r²SCAN": 7.2, "PBEsol": 7.4, "RPBE": 7.6, "spread": 0.4}, "400 °C": {"r²SCAN": 10.0, "PBEsol": 10.1, "RPBE": 10.2, "spread": 0.2}}, "in_r²SCAN": {"with_no_vacancy": {"distance_from_the_site_Å": 0.4, "neighbours": {"Si": {"count": 3, "shortest_Å": 2.32, "mean_Å": 2.41}, "Ta": {"count": 10, "shortest_Å": 2.69, "mean_Å": 3.07}}, "charge_e": -0.45, "volume_Å³": 13.9, "moment_μB": 0.0}, "at_the_start": {"neighbours": {"Si": {"count": 3, "shortest_Å": 2.35, "mean_Å": 2.42}, "Ta": {"count": 8, "shortest_Å": 2.75, "mean_Å": 3.09}}, "charge_e": -0.41, "volume_Å³": 15.2, "moment_μB": 0.0, "atoms_near": "Si -1.89 1.08 0.89; Si 1.83 -0.03 1.55; Si -1.32 -0.90 -1.93; Ta 0.56 -2.52 -0.95; Ta 2.28 1.45 -0.75; Ta -0.29 2.82 -0.85; Ta 0.01 2.02 2.28; Ta -2.75 -1.35 0.21; Ta -1.58 -0.84 2.75; Ta -2.70 1.27 -1.50; Ta 3.14 -1.04 -0.99; Ta 0.93 -2.40 2.40"}, "at_the_top": {"neighbours": {"Si": {"count": 2, "shortest_Å": 2.32, "mean_Å": 2.55}, "Ta": {"count": 5, "shortest_Å": 2.56, "mean_Å": 2.85}}, "charge_e": -0.33, "volume_Å³": 15.6, "moment_μB": 0.0, "atoms_near": "Si -1.69 -1.33 -0.86; Ta 2.11 1.38 0.45; Ta -0.56 2.67 0.11; Ta 0.47 -2.71 0.37; Si -1.96 0.71 1.84; Si 1.49 -0.37 2.48; Ta -2.89 0.96 -0.48; Ta 2.89 -1.15 0.03; Si -1.36 1.80 -2.29"}, "moving_most_across_the_top": "the guest", "at_the_end": {"neighbours": {"Si": {"count": 2, "shortest_Å": 2.42, "mean_Å": 2.57}, "Ta": {"count": 8, "shortest_Å": 2.71, "mean_Å": 2.96}}, "charge_e": -0.34, "volume_Å³": 14.9, "moment_μB": 0.0}, "jump_Å": 2.44, "neighbours_left_behind": 6, "other_atoms_that_moved_over_1_Å": [], "band": [[0.0, 0.0], [0.1, 0.01], [0.3, 0.1], [0.7, 0.32], [1.1, 0.45], [1.9, 0.02], [2.1, -0.18], [2.4, -0.33]], "moved_with_spin": false, "rise_in_the_cell's_pressure_from_start_to_top_GPa": 0.06, "estimated_change_at_a_relaxed_volume_eV": {"barrier": 0.0}}}, {"hop": 3, "cell": 2, "between_sites_of": "Ta", "barrier_eV": {"r²SCAN": 0.67, "PBEsol": 0.6, "RPBE": 0.55}, "end_over_start_eV": {"r²SCAN": -0.55, "PBEsol": -0.67, "RPBE": -0.65}, "substitution_energy_eV": {"r²SCAN": -0.06, "PBEsol": -0.1, "RPBE": -0.02}, "binding_to_the_vacancy_eV": {"r²SCAN": 0.22, "PBEsol": 0.2, "RPBE": 0.25}, "activation_over_the_host's_own_atom_eV": {"r²SCAN": 0.04, "PBEsol": 0.07, "RPBE": -0.11}, "barrier_of_the_host's_own_atom_eV": {"r²SCAN": 0.41, "PBEsol": 0.32, "RPBE": 0.41}, "vacancy's_formation_energy_with_no_guest_eV": {"r²SCAN": 3.22, "PBEsol": 3.25, "RPBE": 3.02}, "log10_of_the_hop's_rate_per_s": {"100 °C": {"r²SCAN": 3.9, "PBEsol": 4.8, "RPBE": 5.4, "spread": 1.5}, "400 °C": {"r²SCAN": 8.1, "PBEsol": 8.7, "RPBE": 9.0, "spread": 0.9}}, "in_r²SCAN": {"with_no_vacancy": {"distance_from_the_site_Å": 0.4, "neighbours": {"Si": {"count": 1, "shortest_Å": 2.24, "mean_Å": 2.24}, "Ta": {"count": 9, "shortest_Å": 2.55, "mean_Å": 2.79}}, "charge_e": -0.89, "volume_Å³": 14.6, "moment_μB": 0.0}, "at_the_start": {"neighbours": {"Si": {"count": 1, "shortest_Å": 2.28, "mean_Å": 2.28}, "Ta": {"count": 8, "shortest_Å": 2.55, "mean_Å": 2.79}}, "charge_e": -0.86, "volume_Å³": 16.4, "moment_μB": 0.0, "atoms_near": "Si -0.73 -0.80 -2.00; Ta 1.56 0.68 1.90; Ta -1.25 -0.46 2.33; Ta -1.19 1.93 -1.51; Ta -2.75 -0.50 -0.36; Ta 1.93 -2.06 0.29; Ta -1.12 -2.65 0.11; Ta 1.72 -0.18 -2.32; Ta 1.80 2.28 -0.29"}, "at_the_top": {"neighbours": {"Si": {"count": 1, "shortest_Å": 2.62, "mean_Å": 2.62}, "Ta": {"count": 6, "shortest_Å": 2.49, "mean_Å": 2.79}}, "charge_e": -0.51, "volume_Å³": 16.3, "moment_μB": 0.0, "atoms_near": "Ta 2.04 -0.36 1.38; Ta -0.69 1.29 -2.05; Si -0.11 -1.44 -2.18; Ta -0.67 -1.38 2.15; Ta -2.27 -1.26 -0.78; Ta 2.48 1.59 -0.64; Si -2.84 -0.07 1.47; Ta -0.50 -3.34 -0.21; Si 0.66 0.45 3.31"}, "moving_most_across_the_top": "the guest", "at_the_end": {"neighbours": {"Si": {"count": 1, "shortest_Å": 2.49, "mean_Å": 2.49}, "Ta": {"count": 9, "shortest_Å": 2.64, "mean_Å": 2.99}}, "charge_e": -0.46, "volume_Å³": 15.5, "moment_μB": 0.0}, "jump_Å": 2.59, "neighbours_left_behind": 4, "other_atoms_that_moved_over_1_Å": [], "band": [[0.0, 0.0], [0.4, 0.29], [1.0, 0.72], [1.5, 0.46], [1.9, -0.01], [2.3, -0.39], [2.6, -0.5]], "moved_with_spin": false, "rise_in_the_cell's_pressure_from_start_to_top_GPa": 0.08, "estimated_change_at_a_relaxed_volume_eV": {"barrier": 0.01}}}, {"hop": 4, "cell": 3, "between_sites_of": "Ta", "barrier_eV": {"r²SCAN": 0.23, "PBEsol": 0.24, "RPBE": 0.2}, "end_over_start_eV": {"r²SCAN": -0.07, "PBEsol": -0.05, "RPBE": -0.04}, "substitution_energy_eV": {"r²SCAN": 0.73, "PBEsol": 0.6, "RPBE": 0.66}, "binding_to_the_vacancy_eV": {"r²SCAN": -0.31, "PBEsol": -0.31, "RPBE": -0.25}, "activation_over_the_host's_own_atom_eV": {"r²SCAN": -0.3, "PBEsol": -0.22, "RPBE": -0.33}, "barrier_of_the_host's_own_atom_eV": {"r²SCAN": 0.83, "PBEsol": 0.76, "RPBE": 0.78}, "vacancy's_formation_energy_with_no_guest_eV": {"r²SCAN": 1.88, "PBEsol": 1.84, "RPBE": 1.73}, "log10_of_the_hop's_rate_per_s": {"100 °C": {"r²SCAN": 9.8, "PBEsol": 9.7, "RPBE": 10.2, "spread": 0.5}, "400 °C": {"r²SCAN": 11.5, "PBEsol": 11.4, "RPBE": 11.6, "spread": 0.2}}, "in_r²SCAN": {"with_no_vacancy": {"distance_from_the_site_Å": 0.4, "neighbours": {"Si": {"count": 3, "shortest_Å": 2.43, "mean_Å": 2.48}, "Ta": {"count": 7, "shortest_Å": 2.66, "mean_Å": 2.85}}, "charge_e": -0.44, "volume_Å³": 13.3, "moment_μB": 0.0}, "at_the_start": {"neighbours": {"Si": {"count": 4, "shortest_Å": 2.37, "mean_Å": 2.59}, "Ta": {"count": 7, "shortest_Å": 2.78, "mean_Å": 2.99}}, "charge_e": -0.28, "volume_Å³": 14.2, "moment_μB": 0.0, "atoms_near": "Si -0.10 -0.71 2.25; Si -0.24 -0.83 -2.24; Ta 1.17 2.45 0.60; Si -0.47 2.39 -1.38; Si 2.79 0.25 0.19; Ta -2.52 -0.66 1.12; Ta 1.80 1.07 -2.04; Ta -1.71 2.18 1.00; Ta -2.61 0.35 -1.41; Ta 2.10 -1.75 -1.31; Ta 2.02 -2.15 1.70"}, "at_the_top": {"neighbours": {"Si": {"count": 2, "shortest_Å": 2.3, "mean_Å": 2.3}, "Ta": {"count": 6, "shortest_Å": 2.72, "mean_Å": 2.99}}, "charge_e": -0.33, "volume_Å³": 15.1, "moment_μB": 0.0, "atoms_near": "Si 0.03 0.24 2.28; Si -0.11 0.05 -2.31; Ta -2.45 0.23 1.16; Ta 2.26 -0.90 -1.34; Ta 2.12 -1.27 1.70; Ta 0.44 -3.01 -0.22; Ta -2.45 1.20 -1.37; Si 2.90 1.09 0.21; Ta 1.89 1.93 -2.00; Ta 1.23 3.22 0.63; Si -0.38 3.27 -1.36"}, "moving_most_across_the_top": "the guest", "at_the_end": {"neighbours": {"Si": {"count": 2, "shortest_Å": 2.4, "mean_Å": 2.46}, "Ta": {"count": 9, "shortest_Å": 2.62, "mean_Å": 3.01}}, "charge_e": -0.39, "volume_Å³": 15.1, "moment_μB": 0.0}, "jump_Å": 1.83, "neighbours_left_behind": 5, "other_atoms_that_moved_over_1_Å": [], "band": [[0.0, 0.0], [0.3, 0.05], [0.4, 0.11], [0.9, 0.21], [1.2, 0.15], [1.4, 0.04], [1.7, -0.06], [1.8, -0.08]], "moved_with_spin": false, "rise_in_the_cell's_pressure_from_start_to_top_GPa": 0.07, "estimated_change_at_a_relaxed_volume_eV": {"barrier": 0.01}}}], "run_times": ["r²SCAN relaxations and elastic bands in our DFT code, for a hop into a vacancy, 7 runs (99 atoms): 27 to 43 s each on one H200.", "searches for lower electronic states, and single points in r²SCAN, PBEsol and RPBE, in our DFT code, 14 runs (99 to 100 atoms): 44 to 157 s each on one H200.", "a search for paths on the learned potential PET-MAD-S 1.6, 4 runs (99 atoms): 314 to 465 s each on 4 vCPUs (AMD EPYC, Intel Xeon).", "r²SCAN relaxations in our DFT code, of a guest on the host's site, 4 runs (100 atoms): 16 to 22 s each on one H200.", "r²SCAN relaxations and elastic bands in our DFT code, for a hop into a vacancy (99 atoms): 42 s on one H100.", "r²SCAN relaxation of an element's crystal in our DFT code, 2 runs (1 atoms): 9 to 11 s each on 8 vCPUs (AMD EPYC).", "PBEsol relaxation of an element's crystal in our DFT code, 2 runs (1 atoms): 7 to 8 s each on 8 vCPUs (AMD EPYC).", "RPBE relaxation of an element's crystal in our DFT code, 2 runs (1 atoms): 8 to 9 s each on 8 vCPUs (AMD EPYC).", "searches for lower electronic states, and single points in r²SCAN, PBEsol and RPBE, in our DFT code (100 atoms): 52 s on one H100."]}